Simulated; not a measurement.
{"formula": "Cs2PuI4Br2", "space_group": "C2/m", "property": "Bader charges", "method": {"name": "r²SCAN+U (U = 1 eV on Pu), with Bader's analysis of the density", "program": "our DFT code", "known_error": "In our tests on over 100 crystals, our DFT code's and VASP's mean charges of an element differed by 0.01 e in the median, and by about 0.3 e at most, in perchlorates, where our DFT code's match a calculation with all the electrons."}, "notes": ["A Bader charge is not an oxidation state: in a salt it's usually smaller, and in an alloy it also counts how the atoms share the space.", "Our own script averages the atoms' charges, and gives any maximum of the density on a bond between two like atoms of a non-metal or metalloid to those atoms.", "The values leave out spin–orbit coupling.", "The remaining notes are on the crystal's structure and ground state.", "r²SCAN+U can choose the wrong magnetic order, or give one to a crystal that really has none."], "caution": "The crystal's structure or ground state is in some doubt; see the notes after the results.", "values": {"mean_charges_e": {"Cs": 0.86, "Pu": 1.95, "I": -0.59, "Br": -0.64}, "mean_basin_volumes_Å3": {"Cs": 42.1, "Pu": 20.4, "I": 53.2, "Br": 42.4}}, "structure": {"cell": {"a": 13.916, "b": 8.315, "c": 7.032, "beta": 96.86}, "sites": [["Cs", "4i", 0.3401, 0, 0.7182], ["Pu", "2a", 0, 0, 0], ["I", "8j", 0.0979, 0.2531, 0.7846], ["Br", "4i", 0.1526, 0, 0.2866]], "relaxed_in": "r²SCAN+U (U = 1 eV on Pu)", "starting_structure": "a calculated one from the Alexandria database"}, "ground_state": {"method": "r²SCAN+U", "program": "our DFT code", "energy_above_hull_meV_per_atom": 37, "magnetic_order": "antiferromagnetic"}, "notes_on_the_results": {"notes": ["The remaining notes are on the crystal's structure and ground state.", "The ground state's moments on plutonium are the spins alone, without the orbital moments that spin–orbit coupling brings. The real moments on plutonium, and their order, may be quite different, or they may vanish."]}, "run_times": {"this_property": ["Our DFT code, r²SCAN+U single point with Bader charges (18 atoms, 72 k-points, spin-polarised): 6.4 min on 16 vCPUs (Intel Xeon)."]}}